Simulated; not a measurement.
{"formula": "InPuCl4", "space_group": "C2/c", "property": "band gap", "method": {"name": "HSE06, without phonons or spin–orbit coupling", "program": "dft", "known_error": "We have no test on such magnets, and in our tests on four magnetic dioxides of actinides HSE06 missed the measured gap by 0.3 eV on average."}, "notes": ["Spin–orbit coupling, which is left out, splits a partly filled f shell, and may change this gap markedly.", "The remaining notes are on the crystal's structure and ground state.", "A partly filled 5f shell has several states in r²SCAN, and a calculation can end in one that is up to 0.1 eV per atom above the lowest, with another gap and another ranking of the magnetic orders.", "r²SCAN puts the filled 5f levels of plutonium too high and the empty ones too low, so the real gap may be much wider than r²SCAN's, as it was by 1.5 to 2 eV in our tests of three dioxides.", "r²SCAN+rVV10 can choose the wrong magnetic order, or give one to a crystal that really has none."], "caution": "The crystal's structure or ground state is in some doubt; see the notes after the results.", "values": {"band_gap_eV": 2.81, "gap_type": "direct", "valence_top_at": "Γ", "conduction_bottom_at": "Γ", "least_direct_gap_eV": 2.81, "band_gap_with_spin_orbit_eV": null}, "structure": {"cell": {"a": 16.314, "b": 6.6, "c": 7.145, "beta": 108.56}, "sites": [["In", "4e", 0, 0.259, 0.25], ["Pu", "4c", 0.25, 0.25, 0], ["Cl", "8f", 0.0956, 0.0926, 0.9722], ["Cl", "8f", 0.1845, 0.4103, 0.6299]], "relaxed_in": "r²SCAN+rVV10", "starting_structure": "a calculated one from the Alexandria database"}, "ground_state": {"method": "r²SCAN+rVV10", "program": "dft", "energy_above_hull_meV_per_atom": 61, "band_gap_eV": 0.94, "band_gap_with_spin_orbit_eV": 0.73, "magnetic_order": "ferromagnetic", "kind_of_order_is_decided_in_this_method": false}, "notes_on_the_results": {"notes": ["Both edges belong to the majority spin.", "HSE06 with spin–orbit coupling isn't set up here for magnets. The change that the coupling makes in r²SCAN+rVV10 would leave a gap of 2.61 eV, but what it does to this partly filled shell there needn't hold in HSE06.", "The remaining notes are on the crystal's structure and ground state.", "The ground state's moments on plutonium are the spins alone, without the orbital moments that spin–orbit coupling brings. The real moments on plutonium, and their order, may be quite different, or they may vanish.", "The magnetic order is undecided, since the lowest states are too close to rank with confidence."]}, "run_times": {"this_property": ["HSE06 single point with band energies, 2 runs (12 atoms, 30 k-points, bands at 5 k-points, spin-polarised): 9.6 to 11 min each on 16 vCPUs (Intel Xeon).", "PBEsol+U single point, 2 runs (12 atoms, 9 k-points, spin-polarised): 21 to 30 s each on 4 vCPUs (Intel Xeon).", "PBEsol+U search for the lowest filling of the orbitals (12 atoms, 9 k-points, spin-polarised, light settings): 51 s on 4 vCPUs (Intel Xeon).", "Together these used 5.5 vCPU-hours."]}}